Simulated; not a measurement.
{"formula": "RuBr2Cl", "space_group": "Amm2", "property": "magnetic ground state among collinear orders", "method": {"name": "r²SCAN+rVV10", "program": "dft", "known_error": "On oxides and halides that come out as metals without a U in our tests, it told rightly whether a magnet has a net moment or is an antiferromagnet in 25 of 44, and gave moments to 32 of 38 that have no magnetic order. Its competing phases and elements may have used any of our builds. Put on one zero, their energies agreed within 0.13 meV per atom in nine of ten, but about one magnetic run in fifty ended in another state."}, "notes": ["The moments are spins alone, and a site's is that within a sphere whose radius is about 0.4 of its atom's shortest bond.", "A label such as Br3 counts that element's sites, in the structure's order.", "Without a U, r²SCAN+rVV10 can turn an insulating oxide or halide with moments into a metal.", "r²SCAN+rVV10 can give a metal moments that are too large, or that the real one lacks, and can choose the wrong order."], "caution": "Some of these results are doubtful; see the notes after them.", "structure": {"cell": {"a": 5.745, "b": 10.904, "c": 6.371}, "sites": [["Ru", "4c", 0.2525, 0, 0], ["Br", "2a", 0, 0, 0.3189], ["Br", "2b", 0.5, 0, 0.6785], ["Br", "4d", 0, 0.161, 0.8452], ["Cl", "4e", 0.5, 0.1507, 0.1478]], "relaxed_in": "r²SCAN+rVV10", "starting_structure": "a calculated one from the Open Quantum Materials Database"}, "values": {"magnetic_order": "ferromagnetic", "kind_of_order_is_decided_in_this_method": true, "net_moment_μB_per_formula_unit": 0.36, "magnetisation_T": 0.042, "site_moments_μB": {"Ru": 0.22, "Br3": 0.03}, "spin_polarisation_at_fermi_level_percent": -60, "list_of_orders": [{"order": "parallel spins", "energy_meV_per_magnetic_atom": 0}, {"order": "no moments", "energy_meV_per_magnetic_atom": 6.6}]}, "ground_state": {"method": "r²SCAN+rVV10", "program": "dft", "energy_above_hull_meV_per_atom": 7}, "notes_on_the_results": {"notes": ["By their coarse meshes of k-points, the list's energies can be several meV off.", "The polarisation is averaged over about 0.1 eV, and is negative since it favours the minority spin.", "This is the lowest state found from 13 collinear starts. The list's distances and energies, per Ru, are from rougher runs with fewer k-points, on the structure relaxed from parallel spins. With the two compared states relaxed and with the full k-points, the best other state lies 5.7 meV per Ru higher."]}}